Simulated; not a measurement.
{"formula": "Ni2Fe3P6TeO24", "space_group": "R3", "property": "dielectric response", "method": {"name": "r²SCAN+U (U = 2.4 eV on Ni and 2.5 eV on Fe) finite displacements for the vibrations and the Born charges, by forces and Berry phases, and HSE06 perturbation theory for the electronic permittivity, at 0 K, in its magnetic order", "program": "dft", "known_error": "In our tests of this method on magnetic insulators in which HSE06 gave a value, most of them with a U, the electronic permittivity was typically 5% from the measured one (12 crystals, whose mean errors reached 10%), and the static one typically 7% (15, many measured at room temperature, whose mean errors reached 21%)."}, "notes": ["Perturbation theory here doesn't take r²SCAN with spin, so the electronic permittivity is HSE06's, on the same structure.", "The indices and the reflectance, at normal incidence, hold well below the gap and above the vibrations, and the polarisability is by Clausius and Mossotti's relation. A single permittivity is a mean over directions, and the single index and the reflectance follow from the mean electronic permittivity. The principal indices are listed lowest first, and the birefringence is their spread.", "Tensors have x along a and y in the plane of a and b, and a Born tensor is that of the atom at its site's listed position, with a row for each direction of the field. An element's sites are numbered in the structure's order.", "The listed frequencies are harmonic, at Γ and transverse, with each degenerate set given once. Stability away from Γ wasn't calculated.", "The static permittivity is for a cell that keeps its shape, so it leaves out any part from a piezoelectric strain.", "The values leave out spin–orbit coupling.", "The remaining notes are on the crystal's structure and ground state.", "In our tests on oxides, the gap in r²SCAN with a U missed measured ones by 0.5 eV on average, and was about as often too wide as too narrow.", "r²SCAN+U can choose the wrong magnetic order, or give one to a crystal that really has none."], "caution": "Some of these results are doubtful; see the notes after them.", "structure": {"cell": {"a": 8.622, "c": 20.339}, "sites": [["Ni", "3a", 0, 0, -0.0013], ["Ni", "3a", 0, 0, 0.495], ["Fe", "3a", 0, 0, 0.1392], ["Fe", "3a", 0, 0, 0.3494], ["Fe", "3a", 0, 0, 0.6409], ["P", "9b", 0.0054, 0.7066, 0.2435], ["P", "9b", 0.0287, 0.359, 0.4117], ["Te", "3a", 0, 0, 0.8489], ["O", "9b", -0.0022, 0.2223, 0.8136], ["O", "9b", 0.002, 0.8015, 0.3051], ["O", "9b", -0.0012, 0.1692, 0.4195], ["O", "9b", 0.017, 0.8386, 0.9185], ["O", "9b", 0.1336, 0.6686, 0.8481], ["O", "9b", 0.1532, 0.4664, 0.3569], ["O", "9b", 0.1631, 0.6724, 0.2374], ["O", "9b", 0.1706, 0.4844, 0.7349]], "relaxed_in": "r²SCAN+U (U = 2.4 eV on Ni and 2.5 eV on Fe)", "starting_structure": "a calculated one from the Materials Project"}, "values": {"static_permittivity": 9.54, "electronic_permittivity": 3.44, "ionic_permittivity": 6.1, "refractive_index": 1.85, "principal_refractive_indices": [1.839, 1.862, 1.862], "birefringence": 0.023, "reflectance_below_the_gap": 0.09, "electronic_polarisability_Å3_per_formula_unit": 46.7, "static_permittivity_tensor": [[9.96, 0, 0], [0, 9.96, 0], [0, 0, 8.7]], "electronic_permittivity_tensor": [[3.47, 0, 0], [0, 3.47, 0], [0, 0, 3.38]], "born_charges_e": [{"site": "Ni1", "mean": 2.34, "tensor": [[1.97, -0.15, 0], [0.15, 1.97, 0], [0, 0, 3.08]]}, {"site": "Ni2", "mean": 2.46, "tensor": [[2.26, 0.26, 0], [-0.26, 2.26, 0], [0, 0, 2.85]]}, {"site": "Fe1", "mean": 3.95, "tensor": [[4.07, -0.14, 0], [0.14, 4.07, 0], [0, 0, 3.71]]}, {"site": "Fe2", "mean": 4.23, "tensor": [[4.23, 0.44, 0], [-0.44, 4.23, 0], [0, 0, 4.22]]}, {"site": "Fe3", "mean": 3.99, "tensor": [[3.86, 0.23, 0], [-0.23, 3.86, 0], [0, 0, 4.25]]}, {"site": "P1", "mean": 4.16, "tensor": [[4.35, -0.09, -0.25], [0.1, 4.69, -0.38], [0.59, 0.49, 3.44]]}, {"site": "P2", "mean": 4.24, "tensor": [[4.43, 0.11, 0.69], [0.55, 4.48, 0.72], [-0.33, 0.04, 3.82]]}, {"site": "Te", "mean": 5.03, "tensor": [[5.09, -0.14, 0], [0.14, 5.09, 0], [0, 0, 4.91]]}, {"site": "O1", "mean": -1.8, "tensor": [[-1.1, 0.8, -0.71], [0.55, -2.25, 1.29], [-0.45, 0.88, -2.06]]}, {"site": "O2", "mean": -1.99, "tensor": [[-1.47, 0.52, 0.58], [0.67, -2.31, -1.03], [0.54, -1.18, -2.18]]}, {"site": "O3", "mean": -2.09, "tensor": [[-1.38, 0.63, -0.08], [0.97, -3.19, -0.28], [0.16, -0.27, -1.7]]}, {"site": "O4", "mean": -2.04, "tensor": [[-1.75, 1.29, -0.04], [1.12, -2.66, 0.2], [-0.26, 0.55, -1.73]]}, {"site": "O5", "mean": -1.89, "tensor": [[-2.57, 0.07, 1.2], [0, -1.11, -0.05], [1.05, 0.1, -2.0]]}, {"site": "O6", "mean": -1.9, "tensor": [[-1.47, -0.67, 0.53], [-0.62, -2.16, 0.85], [0.66, 0.95, -2.09]]}, {"site": "O7", "mean": -1.99, "tensor": [[-3.28, 0.24, -0.07], [0.28, -1.1, 0.05], [-0.38, -0.03, -1.6]]}, {"site": "O8", "mean": -2.03, "tensor": [[-1.39, -0.69, 0.02], [-1.06, -3.1, 0.15], [-0.04, -0.07, -1.6]]}], "infrared_active_frequencies_cm-1": [73, 93, 97, 116, 135, 140, 146, 148, 155, 156, 164, 189, 193, 195, 198, 200, 214, 222, 234, 247, 249, 255, 256, 263, 265, 278, 283, 299, 314, 325, 326, 336, 339, 376, 379, 416, 422, 423, 448, 458, 467, 478, 517, 520, 531, 532, 537, 542, 548, 557, 620, 622, 638, 657, 782, 870, 893, 970, 991, 1003, 1018, 1041, 1061, 1089, 1100, 1117, 1129, 1143, 1220, 1230], "permittivity_that_each_adds": [0.21, 0.03, 0.01, 0.01, 0.02, 0.04, 0.03, 0.03, 0.01, 0.13, 0.04, 0.35, 0.02, 0.16, 0.08, 0.07, 0.1, 0.0, 0.02, 0.21, 0.0, 0.03, 0.0, 0.0, 0.56, 0.01, 0.0, 0.47, 0.84, 0.3, 0.0, 0.75, 0.18, 0.0, 0.17, 0.0, 0.0, 0.0, 0.0, 0.0, 0.0, 0.0, 0.02, 0.0, 0.0, 0.0, 0.01, 0.01, 0.02, 0.0, 0.13, 0.0, 0.0, 0.0, 0.24, 0.03, 0.1, 0.03, 0.06, 0.11, 0.1, 0.01, 0.0, 0.11, 0.02, 0.08, 0.0, 0.01, 0.07, 0.02], "other_optical_frequencies_cm-1": [], "highest_polar_longitudinal_frequency_cm-1": 1284}, "ground_state": {"method": "r²SCAN+U", "program": "dft", "energy_above_hull_meV_per_atom": 48, "magnetic_order": "ferrimagnetic", "kind_of_order_is_decided_in_this_method": false}, "notes_on_the_results": {"notes": ["Of the 6.10 that the ions add to the mean permittivity, 0.84 comes from the vibration at 314 cm⁻¹ (kinetic energy 55% O and 36% Fe), 0.75 from that at 336 cm⁻¹ (58% O and 34% Fe) and 0.56 from that at 265 cm⁻¹ (74% O). The lowest vibration that adds 0.1 or more is at 73 cm⁻¹ (74% O and 12% Te), and adds 0.21. The polar vibrations' mean frequency, weighted by what each adds and taken over inverse squares, is 226 cm⁻¹.", "The lowest optical vibration's kinetic energy is 74% O and 12% Te, and the highest one's 65% O and 35% P.", "Where the gap without exact exchange is narrow or closed, as it is here, HSE06's electronic permittivity can be far off.", "For comparison, the crystal was relaxed again and calculated wholly in PBEsol, with a U of 3.5 eV on Fe and 6.2 eV on Ni. Its volume there is 0.7% larger. Its gap on the k-mesh is then 0.16 eV. That gives a mean electronic permittivity of 4.52 and a static one of 11.2, with the lowest vibration at 72 cm⁻¹. That relaxation, and any run in PBEsol with phonons or Berry phases, count in this record's times, but not in its values.", "The remaining notes are on the crystal's structure and ground state.", "The magnetic order is undecided, since the lowest states are too close to rank with confidence."]}, "run_times": {"this_property": ["r²SCAN+U finite-difference Γ-point phonons with their ground state (36 atoms, 4×4×4 k-mesh, spin-polarised): 56 min on 16 vCPUs (Intel Xeon).", "r²SCAN+U single point with Berry-phase polarisation, 73 runs (36 atoms, 5×5×5 k-mesh, spin-polarised): 51 s to 7.0 min each on 16 vCPUs, summing to 2.3 h.", "HSE06 single point (36 atoms, 3×3×3 k-mesh, spin-polarised): 8.3 min on 16 vCPUs (Intel Xeon).", "HSE06 DFPT permittivity and Born charges with their ground state (36 atoms, 3×3×3 k-mesh, further k-points of its own for the field's response, spin-polarised): 7.7 min on 32 vCPUs (AMD EPYC).", "PBEsol+U single point, 2 runs (36 atoms, 3×3×3 k-mesh, spin-polarised): 13 to 16 s each on 4 vCPUs (AMD EPYC).", "PBEsol+U single point, 2 runs (36 atoms, spin-polarised): 28 s (98 k-points) and 29 s (128 k-points) on 16 vCPUs (Intel Xeon).", "PBEsol+U search for the lowest filling of the orbitals (36 atoms, 9 k-points, spin-polarised, light settings): 24 s on 4 vCPUs (AMD EPYC).", "PBEsol+U relaxation (36 atoms, 50 k-points, spin-polarised, 7 steps): 38 s on 16 vCPUs (Intel Xeon).", "PBEsol+U single point with band energies, 2 runs (36 atoms, 98 k-points, spin-polarised): 28 s (bands at 35 k-points) and 42 s (bands at 72 k-points) on 16 vCPUs (AMD EPYC).", "PBEsol+U DFPT Γ-point phonons, permittivity and Born charges with their ground state (36 atoms, 98 k-points, further k-points of its own for the field's response, spin-polarised): 24 min on 16 vCPUs (Intel Xeon).", "Together these used 65 vCPU-hours."]}}